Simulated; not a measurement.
{"formula": "CaAsSe3", "space_group": "P1", "property": "effective masses", "method": {"name": "r²SCAN+rVV10 without spin–orbit coupling or phonons, as the bare bands' conductivity masses, averaged over each edge's carriers at 300 K", "program": "The DFT code and BoltzTraP2 26.3.1", "known_error": "In our tests against HSE06 with spin–orbit coupling, r²SCAN's mean masses were 8% off for the electrons of 12 semiconductors and 13% off for the holes of nine, which were mostly too light."}, "notes": ["A carrier's mass is the harmonic mean over directions.", "The distance to the next band is the least at one k-point, among the states within 0.1 eV of the edge.", "Coordinates of k are in the reciprocal axes of the conventional cell.", "The remaining notes are on the crystal's structure and ground state.", "The gap in r²SCAN+rVV10 is typically 20 to 30% too narrow, by our tests."], "structure": {"cell": {"a": 5.851, "b": 5.846, "c": 8.294, "alpha": 104.53, "beta": 100.52, "gamma": 99.74}, "sites": [["Ca", "1a", 0, 0, 0], ["Ca", "1a", 0.492, 0.8802, 0.5291], ["As", "1a", 0.4152, 0.4312, 0.9728], ["As", "1a", 0.9693, 0.3947, 0.5522], ["Se", "1a", 0.0335, 0.0254, 0.6094], ["Se", "1a", 0.1648, 0.419, 0.3241], ["Se", "1a", 0.2906, 0.6885, 0.7977], ["Se", "1a", 0.4475, 0.0943, 0.2579], ["Se", "1a", 0.6892, 0.764, 0.1943], ["Se", "1a", 0.7126, 0.2936, 0.8449]], "relaxed_in": "r²SCAN+rVV10", "starting_structure": "a calculated one from the Open Quantum Materials Database"}, "values": {"electron_mass_mₑ": 0.59, "electron_masses_by_direction_mₑ": {"at 10° from b": 0.28, "at 19° from c": 0.74, "at 19° from the normal to the bc plane": 6.3}, "electron_density_of_states_mass_mₑ": 1.1, "effective_density_of_conduction_states_at_300_K_per_cm3": 2.9e+19, "conduction_bottom_at": "zone-boundary point k = (0, 0.5, −0.5)", "distance_to_the_next_conduction_band_eV": 0.78, "hole_mass_mₑ": 1.1, "hole_masses_by_direction_mₑ": {"at 14° from [1−11]": 0.69, "at 7° from [011]": 0.91, "at 2° from [110]": 3.9}, "hole_density_of_states_mass_mₑ": 1.8, "effective_density_of_valence_states_at_300_K_per_cm3": 6.2e+19, "valence_top_at": "near k = (−0.43, 0.14, 0.47)", "distance_to_the_next_valence_band_eV": 0.25}, "ground_state": {"method": "r²SCAN+rVV10", "program": "dft", "energy_above_hull_meV_per_atom": 107, "magnetic_order": "none"}, "notes_on_the_results": {"notes": ["The remaining notes are on the crystal's structure and ground state.", "Another structure of this formula, one built by analogy with a form of CaPSe₃, in space group P2_1/c, lies 37 meV per atom below the crystal."]}, "run_times": {"this_property": ["r²SCAN+rVV10 single point with band energies, 5 runs (10 atoms, 45 k-points): from 18 s (bands at 123 k-points) to 28 s (bands at 320 k-points) on 16 vCPUs (AMD EPYC), summing to 1.9 min.", "r²SCAN+rVV10 single point with band energies (10 atoms, 45 k-points, bands at 1 k-point): 17 s on 4 vCPUs (AMD EPYC).", "BoltzTraP2, band interpolation and Boltzmann transport (10 atoms, 4 bands, 632 irreducible k-points): 10 s on 4 vCPUs (AMD EPYC).", "Together these used 33 vCPU-minutes."]}}